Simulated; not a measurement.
{"formula": "WMnRh2", "space_group": "I4/mmm", "property": "electric field gradients and quadrupole couplings", "method": {"name": "r²SCAN", "program": "dft", "known_error": "In our tests on 74 crystals, none a known magnet or with a U, 83 quadrupole couplings lay typically 10% from the measured ones, but small ones can be far off, and in four salts with nearly degenerate d orbitals Fe's Mössbauer splittings were mostly 1.6 to 3 times too large."}, "notes": ["The gradients are for atoms at rest. Vzz is the tensor's principal value of largest size. A coupling is the size of eQVzz/h, for the isotope's tabulated quadrupole moment Q (Stone, IAEA, INDC(NDS)-0833, 2021).", "Spin–orbit coupling is left out, which can move the gradients at and beside W. In our tests it moved some heavy elements' by next to nothing, and Bi's in Bi₂Se₃ by over half.", "We haven't compared a gradient at W with measurement, so the known error doesn't cover it.", "The gradients are those of the magnetic state, whose order, uneven filling of the orbitals or slight distortion can give a site a gradient or an asymmetry that the structure's symmetry forbids. Where it makes a site's atoms differ, the largest is given. An NQR line leaves out the hyperfine field of that order, which would split it.", "The remaining notes are on the crystal's structure and ground state.", "r²SCAN can give a metal moments that are too large, or that the real one lacks, and can choose the wrong order."], "caution": "Some of these results are doubtful; see the notes after them.", "values": {"sites": {"W": {"Vzz_1e21_V_per_m2": 0.76, "asymmetry": 0.0}, "Mn": {"Vzz_1e21_V_per_m2": 2.05, "asymmetry": 0.0, "Vzz_axis": "along c", "isotope": "55Mn", "quadrupole_coupling_size_MHz": 16.4, "highest_NQR_line_MHz": 4.91}, "Rh": {"Vzz_1e21_V_per_m2": 1.06, "asymmetry": 0.01}}}, "structure": {"cell": {"a": 3.907, "c": 7.39}, "sites": [["W", "2a", 0, 0, 0], ["Mn", "2b", 0, 0, 0.5], ["Rh", "4d", 0, 0.5, 0.25]], "relaxed_in": "r²SCAN", "starting_structure": "a calculated one from the Alexandria database"}, "ground_state": {"method": "r²SCAN", "program": "dft", "energy_above_hull_meV_per_atom": 70, "magnetic_order": "antiferromagnetic"}, "notes_on_the_results": {"notes": ["By Löwdin's projections, Mn's d orbitals hold 5.57 electrons, and dxy + dx²−y² − (dxz + dyz)/2 − dz² is +0.15, with z along the axis of Vzz. These counts move charge from anions to cations, so they compare only between sites with like neighbours, and to about 0.03 electron. A positive imbalance makes Vzz more positive, but uneven p orbitals, which aren't counted, often outweigh it.", "At W and Rh, a coarser mesh of k-points may change the gradient by up to a quarter, or by 0.04 × 10²¹ V/m² where it is small."]}, "run_times": {"this_property": ["r²SCAN single point with electric field gradients, 2 runs (16 atoms, spin-polarised): 43 s (392 k-points) and 70 s (864 k-points) on 16 vCPUs (Intel Xeon).", "r²SCAN single point (16 atoms, 972 k-points, spin-polarised): 1.9 min on 16 vCPUs (Intel Xeon).", "Together these used 60 vCPU-minutes."]}}